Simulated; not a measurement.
{"formula": "La2Co2Al", "space_group": "C2/c", "property": "Bader charges", "method": {"name": "r²SCAN, with Bader's analysis of the density", "program": "our DFT code", "known_error": "In our tests on over 100 crystals, our DFT code's and VASP's mean charges of an element differed by 0.01 e in the median, and by about 0.3 e at most, in perchlorates, where our DFT code's match a calculation with all the electrons."}, "notes": ["A Bader charge is not an oxidation state: in a salt it's usually smaller, and in an alloy it also counts how the atoms share the space.", "Our own script averages the atoms' charges, and gives any maximum of the density on a bond between two like atoms of a non-metal or metalloid to those atoms.", "Electrons between the atoms, as in an electride, count as an atom's unless the density has a maximum there.", "The remaining notes are on the crystal's structure and ground state.", "r²SCAN puts the magnetic metals Cr, Fe and Co too low in energy beside many of their compounds, so one that has been made can seem unstable, most of all where that element is among its competing phases.", "r²SCAN can give a metal moments that are too large, or that the real one lacks, and can choose the wrong order."], "caution": "The crystal's structure or ground state is in some doubt; see the notes after the results.", "structure": {"cell": {"a": 9.517, "b": 5.791, "c": 7.835, "beta": 105.07}, "sites": [["La", "8f", 0.1448, 0.1465, 0.1481], ["Co", "8f", 0.1439, 0.3515, 0.5105], ["Al", "4e", 0, 0.6174, 0.25]], "relaxed_in": "r²SCAN", "starting_structure": "a calculated one from the Alexandria database"}, "values": {"mean_charges_e": {"La": 1.12, "Co": -1.19, "Al": 0.14}, "mean_basin_volumes_Å3": {"La": 22.9, "Co": 20.1, "Al": 18.1}}, "ground_state": {"method": "r²SCAN", "program": "our DFT code", "energy_above_hull_meV_per_atom": 117, "magnetic_order": "antiferromagnetic"}, "notes_on_the_results": {"notes": ["The remaining notes are on the crystal's structure and ground state.", "Learned potentials relaxed some other structures of this formula and put them higher, and DFT didn't calculate them, so one may still be lower."]}, "run_times": {"this_property": ["Our DFT code, r²SCAN single point with Bader charges (20 atoms, 250 k-points, spin-polarised): 2.5 min on 16 vCPUs (AMD EPYC)."]}}